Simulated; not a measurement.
{"title": "A matched pair for the selective deposition of Mo: MoCl₅, with no inhibitor, on H-covered Co and on SiO₂", "precursor": "MoCl₅ [molybdenum pentachloride]", "co-reactant": "H₂ [hydrogen]", "series": ["Selective deposition: MoCl₅ [molybdenum pentachloride], with no inhibitor, on two surfaces. The first is each member in turn, and the second is amorphous SiO₂ with 4.1 OH per nm²", "Selective deposition: each precursor, with no inhibitor, on two surfaces. The first is Co(0001), with a full layer of H in fcc hollows, and the second is amorphous SiO₂ with 4.1 OH per nm²"], "method": "Plane-wave PAW DFT, on periodic slabs. Learned potentials quenched any glass and proposed the poses and paths, and r²SCAN+rVV10 refined the lowest, so it gives the structures, bond lengths and charges. The other functionals' energies are single points on those structures, with hybrids only where the slab has a gap. A lower pose or path may exist, and only a few sorts of first reaction were searched.", "known_errors": "Such calculations failed our test of whether they predict a measured selectivity. A kinetic rule, which we fixed beforehand, turned their energies into a call of growth on one surface, on the other, or with no selectivity. It was right for 22 of 50 published cases (44%), where always saying “no selectivity” is right for 25. Of the 25 selective cases it got 6 and had 3 backwards, and it called 9 of the other 25 selective. Where all the functionals agreed it was right for 19 of 38. On 24 further cases it got 11, as does that same guess. This tests the slabs, the energies and that rule together, and says nothing of any one energy's accuracy. The simpler comparisons of rates that are given here weren't tested themselves, and neither they nor the methods' agreement should be read as a forecast of whether or where a film grows. Each surface is one small, ideal patch, which is taken to stay as it is. A rate is that of the most reactive site that was found, however scarce, so a face with few such sites can seem as reactive as one with many. Steps, grain boundaries, dirt, later reactions, the precursor's decomposition in the gas and the growth of nuclei are left out, so a ratio of first steps' rates isn't a film's selectivity. This method's transition states missed our check against measurements: r²SCAN+rVV10 put 18 of 19, mostly of small molecules on silicon and metals, lower against the gas than experiments do, and was off by 0.38 eV on average (76% of their mean size, or 3.7 decades in a rate at 250 °C), and rev-vdW-DF2 by 0.30 eV (59%). A second check judged r²SCAN+rVV10's mean errors by pass marks that we fixed beforehand. Its measurements are mostly of small molecules, and its desorptions mostly of weakly bound ones, near 200 K. The 55 free-energy barriers to desorption from metals were 22% off, mostly too high, which passes, but is no better than guessing one value for all (rev-vdW-DF2 was 30% off, mostly too low, and misses). Without Au and Ag r²SCAN+rVV10's error is 32%, which would miss. The 31 on bare oxides and graphite were 18% off, which passes (rev-vdW-DF2 was 29% off, and misses). The 20 prefactors of desorption were 1.5 decades off, mostly too high, which only just passes, but is no better than guessing one value for all. The 16 free-energy barriers to a first reaction on metals were 26% off, mostly too low, which misses (rev-vdW-DF2 was 26% off, mostly too low, and misses). The 14 free-energy barriers to a layer's decomposition on metals were 51% off, mostly too high, which misses, and is no better than guessing one value for all (rev-vdW-DF2 was 50% off, and misses). The worst was four times too high, in a perfect layer that left its fragments no free site, and 3 more layers gave no value. The 10 chances that a precursor reacts at a collision were 4.2 decades off, too high in 8, which misses, and is no better than guessing one value for all (rev-vdW-DF2 was 4.0 decades off, too high in 8, and misses). About half of those references are our estimates from the dose that saturates a face, whereas the calculation is for its best site. The 12 chances that H₂ or CH₄ reacts at a collision with a metal were 1.6 decades off, too high in 12, which passes (rev-vdW-DF2 was 1.0 decades off, too high in 10, and passes). The 43 full layers' densities were 27% off, which misses. On metals the outcome was right for 42 of 43 molecules that react on heating, and 18 of 27 that leave whole, which misses. Another 5 of its slowest cases hadn't ended. No rate was checked for a precursor of Mo, Ru or Hf, on a native oxide, or for any precursor on a layer. The SiO₂ slab isn't in its lowest form. The values here count from the slab as it was prepared, unless they say otherwise.", "definitions": "Energies are electronic ones, in eV, with no zero-point term. A binding energy, a top and a reaction energy count from the surface and the molecule apart, and are negative where they lie lower. A reaction's top is its highest saddle, or what stands in for one, and its products may lie higher still. Its barrier is that top above the whole molecule's bound state, as it's given. No barrier was searched between that state and the gas or a path's start, so the desorption barrier is taken as the binding's size. A reaction's values are those of the site where its path was followed, and its product may lie lower at another. A table of the fastest reaction's rates takes each method's own fastest at each temperature. A star marks what is bound to the surface, and ·H a molecule or ligand that has taken up a hydrogen.", "rates": {"about": "Rates are by transition-state theory, from each named method's energies on r²SCAN+rVV10's structures, with a value for each temperature. The spread is the range of the methods' logarithms. rev-vdW-DF2 and optB88-vdW are close kin, so their agreement shows little. Gases are ideal, with their translation, rigid rotation, symmetry number and spin. Calculated vibrations are r²SCAN+rVV10's harmonic ones, of the whole molecule and of the surface's light atoms that it engages. A small imaginary one counts as real, and any under 50 cm⁻¹ is raised to that. Estimated vibrations come from a rule of ours, which turns a gas's rigid motions into soft vibrations and is fitted to calculated ones, so their prefactors are only typical ones. On 919 calculated states, most of them outside that fit, it misses the free energy's thermal part by 12% on average (about 13-fold in a rate at 280 °C), and by far more with bulky ligands, so it's shifted to match a like calculated state where there is one. Where H₂ meets a precursor's fragment, the estimate for a top or an added product is instead the median of the like calculated ones, which misses those by 7% on average. Every site is taken to cover 0.2 nm², to match the calculated one, to ignore its neighbours and to trap each molecule that strikes it while it's empty. Desorption follows from that by detailed balance. “At once” marks a constant over kT/h, about 10¹³ s⁻¹, where this theory fails and no spread is given. A reaction's rate is how fast an unreacted site is converted for good, if that were its only reaction. A product can fall back until its by-product leaves, or until a further step uses it up, which is assumed to take a second. Only the time that a site spends unreacted is counted, so a rate can exceed that step's. An H atom that splits off an arriving molecule on a metal is assumed not to return. The rate includes the wait for a molecule, so it can't exceed the collisions, and methods that all reach that limit may still differ on the barrier. Tunnelling, other conformers and a weakly bound molecule's free gliding are left out, so the spread isn't the whole error. These are single steps on an ideal face, and not rates of growth.", "celsius": [250, 400, 550], "pressures_Pa": {"precursor": 10, "co-reactant": 100}}, "surfaces": {"H-covered Co": {"is": "Co(0001), with a full layer of H in fcc hollows", "work_function_eV": {"r²SCAN+rVV10": 4.83}}, "SiO₂": {"is": "amorphous SiO₂ with 4.1 OH per nm²", "note": "This is one patch of 1.5 nm² of one glass, whose sites differ from each other and from other patches'. It has strained small rings, and hollows about 5 Å deep.", "slab's_band_edges_from_the_vacuum_eV": {"r²SCAN+rVV10": {"highest_filled": -8.15, "lowest_empty": -1.93}, "HSE06-D3(BJ)": {"highest_filled": -9.09, "lowest_empty": -1.75}}}}, "precursor_on_the_clean_surfaces": {"H-covered Co": {"cell": "0.84 nm², 80 atoms before the gas, 3×3 k-points and 510 eV", "doubts": ["A ligand's leaving with one of the face's H wasn't among the sorts that were searched, and its top might be lower.", "Some of these results are doubtful; see the notes after them."], "whole_molecule": {"held_by": "3 bonds between its Cl and the face's Co", "shortest_distances_Å": {"its Cl to the face's Co": 2.46}, "its_most_stretched_bond": "Mo–Cl, by 21%", "bader_charge_of_the_bound_molecule_e": -0.62, "binding_energy_eV": {"r²SCAN+rVV10": -0.93, "rev-vdW-DF2": -0.37, "optB88-vdW": -0.46, "spread": "0.56 eV (60%)"}, "vibrations": "calculated", "desorption": {"log10_prefactor_per_second_at_400_C": 16.7, "log10_rate_constant_per_second": {"r²SCAN+rVV10": [9.0, 10.7, 11.8], "rev-vdW-DF2": ["at once", "at once", "at once"], "optB88-vdW": ["at once", "at once", "at once"]}}}, "fastest_reaction_by_r²SCAN+rVV10_at_400_C": {"equation": "MoCl₅ → MoCl₄* + Cl*", "doubts": ["Some of these results are doubtful; see the notes after them."], "sort": "scission of its Mo–Cl bond", "lengths_at_its_top_Å": {"Mo–Cl, parting": 4.01}, "bader_charge_of_the_gas's_atoms_at_its_end_e": -0.54, "top_eV": {"r²SCAN+rVV10": -0.2, "rev-vdW-DF2": 0.22, "optB88-vdW": 0.02, "spread": "0.42 eV (210%)"}, "vibrations": "calculated", "log10_prefactor_per_second_at_400_C": 13.4, "notes_on_the_results": {"doubts": ["By r²SCAN+rVV10 at 400 °C its product mostly falls back, so its rate rests on the assumed further step, and would be higher if that is quicker, as when its parts move apart on the metal or one of them desorbs.", "Its saddle is very loose, or another motion's.", "Its product is a neutral MoCl₄ with no bond to the face, which could desorb. That wasn't calculated, so its rate isn't that of anything's staying, and leaves out any escape before that product falls back."]}}, "notes_on_the_results": {"doubts": ["The bound molecule has a bond far longer than in the gas (Mo–Cl, by 21%), so it's only loosely called whole.", "The single point of the bound molecule has a force of 0.09 eV/Å, where the run that made its structure had 0.01."]}}, "SiO₂": {"cell": "1.45 nm², 101 atoms before the gas, 1×1 k-points and 540 eV", "whole_molecule": {"held_by": "1 bond between its Mo and the face's O and 1 hydrogen bond between its Cl and the face's H", "shortest_distances_Å": {"its Mo to the face's O": 2.28, "its Cl to the face's H": 2.11}, "bader_charge_of_the_bound_molecule_e": -0.04, "binding_energy_eV": {"r²SCAN+rVV10": -1.08, "rev-vdW-DF2": -0.9, "optB88-vdW": -1.18, "HSE06-D3(BJ)": -1.15, "spread": "0.28 eV (26%)"}, "vibrations": "calculated", "desorption": {"log10_prefactor_per_second_at_400_C": 17.6, "log10_rate_constant_per_second": {"r²SCAN+rVV10": [8.3, 10.4, 11.7], "rev-vdW-DF2": [10.0, 11.7, 12.8], "optB88-vdW": [7.4, 9.7, 11.1], "HSE06-D3(BJ)": [7.6, 9.9, 11.3], "spread": [2.6, 2.0, 1.7]}}}, "fastest_reaction_by_r²SCAN+rVV10_at_400_C": {"equation": "O–H* + MoCl₅ → O–MoCl₄* + HCl", "doubts": ["Some of these results are doubtful; see the notes after them."], "sort": "exchange of its Cl with the face's O–H", "lengths_at_its_top_Å": {"O–H, parting": 1.83, "H–Cl, forming": 1.31, "Mo–O, forming": 1.96}, "reaction_energy_with_the_by_product_in_the_gas_eV": {"r²SCAN+rVV10": -0.2, "rev-vdW-DF2": -0.15, "optB88-vdW": -0.4, "HSE06-D3(BJ)": -0.35, "spread": "0.25 eV (125%)"}, "the_same_with_the_product_settled_to_a_lower_form_which_the_rates_do_not_use_eV": {"r²SCAN+rVV10": -0.67, "rev-vdW-DF2": -0.5, "optB88-vdW": -0.65, "HSE06-D3(BJ)": -0.72, "spread": "0.22 eV (33%)"}, "desorption_barrier_of_the_by_product_eV": {"r²SCAN+rVV10": 0.34, "rev-vdW-DF2": 0.31, "optB88-vdW": 0.4, "HSE06-D3(BJ)": 0.37, "spread": "0.09 eV (26%)"}, "vibrations": "calculated", "log10_prefactor_per_second_at_400_C": 13.3, "notes_on_the_results": {"doubts": ["Another proposed path, which might be lower, came to nothing in DFT."]}}, "other_reactions": [{"equation": "MoCl₅ → MoCl₄* + Cl*", "no_result": "DFT followed it, but its top, its product or its rate was unsound, so its values are left out. As calculated it wasn't clearly faster than those that are given, though it might be."}]}}, "co_reactant_on_the_clean_surface": {"H-covered Co": {"cell": "0.84 nm², 80 atoms before the gas, 3×3 k-points and 510 eV", "whole_molecule": {"held_by": "no bond or hydrogen bond, going by distances", "shortest_distances_Å": {"its H to the face's Co": 3.31}, "bader_charge_of_the_bound_molecule_e": -0.01, "binding_energy_eV": {"r²SCAN+rVV10": -0.04, "rev-vdW-DF2": -0.05, "optB88-vdW": -0.06, "spread": "0.02 eV"}, "vibrations": "calculated", "desorption": {"log10_prefactor_per_second_at_400_C": 11.1, "log10_rate_constant_per_second": {"r²SCAN+rVV10": [11.7, 11.6, 11.5], "rev-vdW-DF2": [11.7, 11.6, 11.5], "optB88-vdW": [11.5, 11.5, 11.4], "spread": [0.2, 0.1, 0.1]}}}, "fastest_reaction_by_r²SCAN+rVV10_at_400_C": {"equation": "H₂ → H* + H*", "doubts": ["Some of these results are doubtful; see the notes after them."], "sort": "scission of its H–H bond", "lengths_at_its_top_Å": {"H–H, parting": 1.48}, "bader_charge_of_the_gas's_atoms_at_its_end_e": -0.21, "barrier_eV": {"r²SCAN+rVV10": 1.22, "rev-vdW-DF2": 1.39, "optB88-vdW": 1.5, "spread": "0.28 eV (23%)"}, "top_eV": {"r²SCAN+rVV10": 1.17, "rev-vdW-DF2": 1.34, "optB88-vdW": 1.44, "spread": "0.27 eV (23%)"}, "reaction_energy_eV": {"r²SCAN+rVV10": 1.11, "rev-vdW-DF2": 1.27, "optB88-vdW": 1.37, "spread": "0.26 eV (23%)"}, "vibrations": "calculated", "log10_prefactor_per_second_at_400_C": 9.0, "notes_on_the_results": {"doubts": ["By r²SCAN+rVV10 at 400 °C its H could return within a second, so its rate holds only if that H is carried off."]}}, "log10_rate_of_the_fastest_reaction_per_site_per_second": {"r²SCAN+rVV10": [-7.9, -5.3, -3.7], "rev-vdW-DF2": [-9.5, -6.6, -4.7], "optB88-vdW": [-10.4, -7.3, -5.3], "spread": [2.5, 2.0, 1.6]}}}, "comparison": {"about": "These are calculated steps on ideal slabs, and no forecast of whether or where a film grows, even where the methods agree. A rule that we built on such steps called 22 of 50 published cases of selective deposition rightly (44%), where always saying “no selectivity” gets 25. What follows comes from the same states as the rates above. The precursor's uptake is how often an empty site gains it for at least a second. Where the bound molecule stays that long, every collision is assumed to count, less any that a calculated saddle before that state turns back. Otherwise it's the collisions times the chance of its likeliest reaction that leaves its central atom there. It has a range where a product can fall back or carry that atom off, or where the whole molecule, if it ignored its neighbours, would fill most sites but leaves within a second, as the further step that uses that state up takes a second or no time. Where r²SCAN+rVV10 has a by-product leave within that second, its calculated exit is the further step, and gives no range.", "at_400_C": "By r²SCAN+rVV10, on H-covered Co the precursor soon desorbs, and has no reaction, as far as our few DFT runs show, that leaves its central atom there. On H-covered Co every H is taken to stay, but some may leave as H₂ at this temperature, and the uptake at the freed atoms, which is left out, could be far faster and so overturn any lead of the other face's. On SiO₂ the precursor is taken up by reacting (O–H* + MoCl₅ → O–MoCl₄* + HCl), at about 10^2 s⁻¹. On SiO₂ that reaction may have an easier way than the one that is given, so the rate may be too low."}, "run_times": {"about": "Measured hours of all the calculations that this pair draws on, most of which other records share. A card is a GPU.", "programs": ["dft", "dft", "PET-MAD-S 1.6.0", "PET-OMat-S 1.0.0", "simple-dftd3 1.7"], "r²SCAN+rVV10": {"core_hours": 923.72}, "rev-vdW-DF2": {"core_hours": 35.65}, "optB88-vdW": {"core_hours": 26.14}, "HSE06-D3(BJ)": {"core_hours": 6.76, "card_hours": 0.06}, "ωB97M-V": {"core_hours": 2.57}, "searches, and other runs": {"core_hours": 120.89, "card_hours": 0.06}}}